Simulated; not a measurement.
{"formula": "V3O5F", "space_group": "C2/m", "property": "band gap", "method": {"name": "HSE06, without phonons or spin–orbit coupling", "program": "dft", "known_error": "In our tests on seven magnetic oxides of Ti or V, HSE06's gap was 0.9 to 2.2 eV wider than the measured one."}, "notes": ["The least direct gap is taken within one spin.", "HSE06's band edges were sought on its k-mesh, at points where the ground state's bands lie at or near their edges, and where its own levels pointed to a narrower gap. So a place that symmetry doesn't fix is usually taken from those bands, and is only rough.", "HSE06 can hold up moments and open a false gap in a compound that is really a metal, as many with one d electron or a mixed valence are.", "Coordinates of k are in the reciprocal axes of the conventional cell.", "The remaining notes are on the crystal's structure and ground state.", "r²SCAN+U can choose the wrong magnetic order, or give one to a crystal that really has none."], "caution": "Some of these results are doubtful; see the notes after them.", "structure": {"cell": {"a": 8.833, "b": 6.277, "c": 7.16, "beta": 112.73}, "sites": [["V", "2a", 0, 0, 0], ["V", "2c", 0, 0, 0.5], ["V", "4i", 0.3269, 0, 0.342], ["V", "4i", 0.3469, 0, 0.8133], ["O", "4g", 0, 0.3047, 0], ["O", "4i", 0.0998, 0, 0.3034], ["O", "4i", 0.4349, 0, 0.6305], ["O", "8j", 0.1685, 0.1993, 0.6728], ["F", "4i", 0.2364, 0, 0.0335]], "relaxed_in": "r²SCAN+U (U = 1 eV on V)", "starting_structure": "a calculated one from the Materials Project"}, "values": {"band_gap_eV": 0.51, "gap_type": "indirect", "valence_top_at": "near k = (0.06, 0.39, −0.43)", "conduction_bottom_at": "zone-boundary point k = (1, 0, 0)", "least_direct_gap_eV": 0.75, "least_direct_gap_at": "zone-boundary point k = (0.5, 0.5, −0.5)", "sizes_of_the_largest_moments_within_atomic_spheres_μB": {"V": 1.49}}, "ground_state": {"method": "r²SCAN+U", "program": "dft", "energy_above_hull_meV_per_atom": 21, "band_gap_eV": 0.0, "magnetic_order": "ferromagnetic"}, "notes_on_the_results": {"notes": ["Both edges belong to the majority spin.", "HSE06's state is the lower of two that were found with the d or f orbitals filled differently, by 5 meV per atom.", "The structure was relaxed as a metal's, since r²SCAN+U leaves it no gap.", "The remaining notes are on the crystal's structure and ground state.", "The crystal lies 21 meV per atom above another structure of this formula, one from the Materials Project in space group Pmn2_1.", "The crystal comes out as a metal with its U, which suits insulators: a U favours moments, and an order of charges or orbitals that would open a gap can be missed."]}, "run_times": {"this_property": ["HSE06 single point with band energies, 3 runs (18 atoms, 72 k-points, spin-polarised): from 73 s (bands at 13 k-points) to 2.8 min (bands at 7 k-points) on 16 vCPUs, summing to 6.4 min.", "PBEsol+U single point, 2 runs (18 atoms, 16 k-points, spin-polarised): 8 to 9 s each on 4 vCPUs (Intel Xeon).", "PBEsol+U search for the lowest filling of the orbitals (18 atoms, 16 k-points, spin-polarised, light settings): 3.7 min on 4 vCPUs (Intel Xeon).", "Together these used 2.0 vCPU-hours."]}}